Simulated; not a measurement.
{"formula": "Y2FeCrO6", "space_group": "P2_1/c", "property": "surface energy and band edges", "of": {"face": "(0 1 0)", "termination": "2 O, with Y at 0.72 Å beneath it as cut"}, "method": {"name": "r²SCAN+U (U = 2.5 eV on Fe and 1 eV on Cr) on a slab, with HSE06 for the band edges that are marked so", "program": "dft", "known_error": "Magnets with a gap are untested, and on ten faces of other crystals ionisation energies were on average 0.8 eV too low in r²SCAN and 0.4 eV off in HSE06, and up to 1.7 and 1.1 too low. No slab in those tests had a U."}, "notes": ["The slab was started in the crystal's magnetic order, and no other was tried at the face.", "The band edges are the crystal's own, and leave out the face's states in the gap.", "The moments are sizes, for each element's outermost atoms, however deep those lie. Each is within a sphere whose radius is about 0.4 of its atom's shortest bond, so a change in that bond at the face changes the value by that alone.", "The cut breaks 15.0 Y–O (2.29 to 2.49 Å), 5.0 Cr–O (2.00 Å) and 5.0 Fe–O (2.03 Å) bonds per nm², for the two new faces together.", "With a U, the d or f electrons at a face may have several states, and no other was sought.", "The slab is bare and stoichiometric. A learned potential (PET-OMat) chose its cut and starting positions, from which r²SCAN+U relaxed it, with its middle held. A reconstruction may have been missed.", "The remaining notes are on the crystal's structure and ground state.", "In our tests on oxides, the gap in r²SCAN with a U missed measured ones by 0.5 eV on average, and was about as often too wide as too narrow.", "r²SCAN+U can choose the wrong magnetic order, or give one to a crystal that really has none."], "values": {"surface_energy_J_per_m2": 1.55, "ionisation_energy_eV": 5.58, "electron_affinity_eV": 3.64, "ionisation_energy_hse06_eV": 6.42, "electron_affinity_hse06_eV": 3.32, "gap_at_face_eV": 1.66, "filled_surface_states_above_valence_top_eV": 0.28, "tensile_surface_stress_averaged_over_directions_N_per_m": 0.7, "outer_atoms_move_out_from_slab_middle_A": {"O": -0.23}, "moment_within_spheres_of_topmost_atoms_μB": {"Fe": 3.78, "Cr": 2.23}, "their_moment_within_spheres_in_the_crystal_μB": {"Fe": 3.97, "Cr": 2.33}}, "structure": {"cell": {"a": 5.266, "b": 5.569, "c": 9.229, "beta": 124.71}, "sites": [["Y", "4e", 0.2683, 0.0682, 0.7498], ["Fe", "2a", 0, 0, 0], ["Cr", "2d", 0.5, 0, 0.5], ["O", "4e", 0.1419, 0.0392, 0.2523], ["O", "4e", 0.2513, 0.6948, 0.0563], ["O", "4e", 0.3671, 0.1991, 0.057]], "relaxed_in": "r²SCAN+U (U = 2.5 eV on Fe and 1 eV on Cr)", "starting_structure": "a calculated one from the Materials Project", "slab": {"atoms": 60, "thickness_A": 16.7, "surface_cell": {"a": 5.27, "b": 7.59, "gamma": 90.1}}}, "ground_state": {"method": "r²SCAN+U", "program": "dft", "energy_above_hull_meV_per_atom": 6, "magnetic_order": "ferrimagnetic"}, "run_times": {"this_property": ["The learned potential PET-OMat, first guess at the structure, which DFT may not use (20 atoms): 11 s on 4 vCPUs (AMD EPYC).", "The learned potential PET-OMat, screening and relaxations of candidate slabs, 5 runs: from 76 s (at most 96 atoms, 1 face) to 5.0 min (at most 96 atoms, 14 faces) on 16 vCPUs, summing to 12 min.", "r²SCAN+U relaxation in a fixed cell (80 atoms, 6 k-points, spin-polarised, cell with vacuum, 6 steps): 7 s on one H100 GPU.", "r²SCAN+U relaxation in a fixed cell, 6 runs (spin-polarised, cell with vacuum): from 45 s (60 atoms, 9 k-points, 6 steps) to 2.9 min (120 atoms, 6 k-points, 5 steps) on 16 vCPUs (AMD EPYC), summing to 7.5 min.", "r²SCAN+U relaxation in a fixed cell (40 atoms, 12 k-points, spin-polarised, cell with vacuum, 5 steps): 5.6 min on 4 vCPUs (Intel Xeon Platinum 8375C).", "r²SCAN+U single point, 5 runs (spin-polarised): from 17 s (20 atoms, 60 k-points) to 5.5 min (80 atoms, 6 k-points, cell with vacuum) on 4 vCPUs, summing to 11 min.", "r²SCAN+U single point, 14 runs (spin-polarised): from 14 s (20 atoms, 4×4×4 k-mesh) to 15 min (60 atoms, 110 k-points, cell with vacuum) on 16 vCPUs (AMD EPYC), summing to 25 min.", "r²SCAN+U single point with band energies, 4 runs (spin-polarised, cell with vacuum): from 92 s (60 atoms, 12 k-points, bands at 22 k-points) to 4.0 min (120 atoms, 6 k-points, bands at 17 k-points) on 16 vCPUs (AMD EPYC), summing to 10 min.", "r²SCAN+U single point with band energies (20 atoms, 36 k-points, bands at 1 k-point, spin-polarised): 13 s on 4 vCPUs (AMD EPYC).", "HSE06 single point with band energies (20 atoms, 36 k-points, bands at 5 k-points, spin-polarised): 44 s on 16 vCPUs (AMD EPYC).", "HSE06 single point, 4 runs (spin-polarised, cell with vacuum): from 2.0 min (40 atoms, 6 k-points) to 4.7 min (80 atoms, 4 k-points) on 16 vCPUs (AMD EPYC), summing to 11 min.", "Together these used 19 vCPU-hours and 7 s of an H100.", "These runs were for 5 cuts of its faces together."]}}